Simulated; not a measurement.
{"material": "amorphous Al₀.₈Sn₀.₂O₁.₃₇N₀.₁₅ on GaN", "family": "amorphous insulators on GaN and silicon carbide", "design": {"channel": "GaN", "host": "Al", "guest": "Sn", "share": 0.2, "nitrogen": 0.1}, "what": "one cell of amorphous Al₀.₈Sn₀.₂O₁.₃₇N₀.₁₅", "formula": "Al40Sn10N8O68", "method": "Quenched from the melt with the learned potential PET-MAD, which also gave the vibrations, and relaxed with its cell in r²SCAN (our DFT code). The gap with vibrations is from one snapshot, so its difference from the gap at rest is noisy. A gap is at Γ. It passes over one filled level for every 20 anions, and up to as many empty ones that are spread over fewer than ten atoms. The optical permittivity is from r²SCAN in VASP.", "check_against_measurements": {"summary": "Barriers for holes were compared with 18 photoemission values from three groups, mostly of simple oxides on GaN. A change of insulator within one group's values was 0.63 eV off, against 1.03 eV for predicting no change, but among the metal oxides alone it was hardly better than predicting no change. Barriers for electrons failed the same check (1.6 eV off, no better than no change), and oxynitrides, the interface's own dipole and the other properties are unchecked.", "properties": {"barrier for holes": {"bar": "missed, with an error in a change of 0.63 eV, where 0.5 was allowed and predicting no change gives 1.03", "least_change_taken_as_resolved": "0.65 eV"}}, "failed": {"barrier for electrons": "an error in a change of 1.63 eV, against a bar of 0.50 and 1.60 for predicting no change"}}, "known_limit": "Against 12 measured cases on GaN and SiC, ten of this method's conduction edges were within about 0.8 eV, as often high as low. MgO's was about 3 eV too low, and that of an oxide of Al and Ti 1.5 eV too high. So a change in the barrier for electrons between insulators was no better than predicting none.", "caveats": ["By our own rule, a cell is partly crystallised if its cations' strongest Bragg peak is over half a perfect crystal's. Glassy ones have 0.15 to 0.4 of it, and some lie between.", "The hybrid's gaps of these glasses can miss those of real films by about 2 eV either way. Silica's is 9.9 eV against a measured 8.9 (Afanas'ev and Stesmans, 2000), and MgO's barriers on GaN are 2.3 eV for holes and 0.1 for electrons, against a measured 1.2 and 2.8 (Supardan and colleagues, 2019)."], "quench_ps": 14.4, "partly_crystallised": false, "gap_ev": {"r2scan": 2.371, "hse06": 3.353, "dielectric_dependent_pbe0": 4.716, "dielectric_dependent_pbe0_with_vibrations": 4.871}, "cations": {"Al": {"anions_around": 4.3, "median_bond_angstrom": 1.805}, "Sn": {"anions_around": 5.3, "median_bond_angstrom": 2.058}}, "largest_force_left_ev_angstrom": 0.04, "structure_from_learned_potential": {"lattice_angstrom": [[11.622, 0.0, 0.0], [0.0, 11.622, 0.0], [0.0, 0.0, 11.622]], "sites_fractional": [["Al", 0.7331, 0.292, 0.0202], ["Sn", 0.3603, 0.8909, 0.6098], ["Al", 0.9583, 0.9649, 0.2052], ["O", 0.8534, 0.3178, 0.3142], ["O", 0.7267, 0.1365, 0.363], ["O", 0.4436, 0.531, 0.252], ["Al", 0.8833, 0.5436, 0.8017], ["O", 0.5156, 0.8254, 0.5851], ["N", 0.9121, 0.1193, 0.1638], ["O", 0.3431, 0.2409, 0.8506], ["Al", 0.8624, 0.0737, 0.0201], ["Al", 0.5108, 0.8138, 0.422], ["O", 0.8225, 0.5255, 0.4498], ["N", 0.2066, 0.8185, 0.6331], ["Al", 0.6202, 0.4705, 0.8758], ["Al", 0.5344, 0.5242, 0.6352], ["Al", 0.7674, 0.9036, 0.4221], ["O", 0.539, 0.8886, 0.9998], ["Sn", 0.5558, 0.0943, 0.4101], ["O", 0.2501, 0.4213, 0.1274], ["Sn", 0.4711, 0.4036, 0.3839], ["Al", 0.5105, 0.9189, 0.1528], ["O", 0.2035, 0.147, 0.7195], ["Al", 0.785, 0.1574, 0.5051], ["O", 0.2865, 0.035, 0.3206], ["O", 0.4248, 0.2555, 0.0623], ["O", 0.8552, 0.6508, 0.0769], ["O", 0.7487, 0.3178, 0.5218], ["Sn", 0.1132, 0.7308, 0.1631], ["O", 0.9743, 0.8596, 0.6192], ["O", 0.1316, 0.8242, 0.4043], ["Al", 0.6572, 0.1348, 0.7166], ["O", 0.212, 0.6215, 0.2799], ["O", 0.9761, 0.0376, 0.927], ["O", 0.4138, 0.5854, 0.7138], ["Al", 0.8503, 0.5185, 0.0197], ["O", 0.1974, 0.169, 0.0968], ["N", 0.3858, 0.0662, 0.5416], ["O", 0.0974, 0.8041, 0.8651], ["O", 0.6132, 0.9269, 0.4116], ["O", 0.6365, 0.1329, 0.5647], ["Al", 0.8727, 0.7435, 0.5981], ["Al", 0.7929, 0.1934, 0.2383], ["O", 0.938, 0.0678, 0.7052], ["O", 0.2227, 0.5529, 0.5354], ["Sn", 0.3744, 0.9258, 0.9412], ["Al", 0.0675, 0.1668, 0.1822], ["Al", 0.532, 0.1595, 0.1246], ["O", 0.0434, 0.4159, 0.4736], ["Al", 0.626, 0.7619, 0.6705], ["Al", 0.461, 0.6603, 0.8474], ["Al", 0.7581, 0.3994, 0.3961], ["O", 0.5292, 0.1985, 0.7631], ["O", 0.1313, 0.0322, 0.5117], ["O", 0.1808, 0.3618, 0.9283], ["O", 0.6256, 0.4362, 0.7239], ["O", 0.1889, 0.239, 0.5008], ["O", 0.5453, 0.0474, 0.2297], ["Al", 0.5477, 0.6475, 0.2624], ["O", 0.3897, 0.9761, 0.776], ["O", 0.2443, 0.8438, 0.1929], ["Al", 0.2343, 0.0129, 0.143], ["Al", 0.2572, 0.8856, 0.336], ["O", 0.0859, 0.2688, 0.2839], ["O", 0.3492, 0.7542, 0.907], ["O", 0.0991, 0.021, 0.2217], ["Al", 0.2073, 0.708, 0.9066], ["Al", 0.0576, 0.916, 0.9624], ["O", 0.8307, 0.2035, 0.9438], ["Al", 0.2916, 0.4951, 0.2449], ["Al", 0.2722, 0.5329, 0.6824], ["N", 0.0033, 0.6452, 0.5552], ["O", 0.2938, 0.4088, 0.3742], ["O", 0.5551, 0.1083, 0.9749], ["O", 0.81, 0.3972, 0.0865], ["Sn", 0.8456, 0.7411, 0.2135], ["O", 0.9408, 0.1998, 0.4961], ["Sn", 0.3771, 0.1401, 0.7064], ["O", 0.3635, 0.8426, 0.4319], ["Al", 0.2536, 0.1095, 0.4486], ["Al", 0.9056, 0.1745, 0.812], ["N", 0.9993, 0.8487, 0.0976], ["Sn", 0.0611, 0.1566, 0.6158], ["Sn", 0.1159, 0.6476, 0.4217], ["O", 0.4838, 0.2375, 0.3466], ["O", 0.9125, 0.6776, 0.7462], ["Al", 0.206, 0.3937, 0.5067], ["O", 0.9982, 0.6656, 0.281], ["Al", 0.1896, 0.2873, 0.7929], ["Al", 0.649, 0.9848, 0.932], ["O", 0.5059, 0.7948, 0.2377], ["Al", 0.9899, 0.2979, 0.387], ["N", 0.1795, 0.5917, 0.8004], ["Al", 0.2724, 0.2961, 0.0517], ["O", 0.6462, 0.6228, 0.5974], ["O", 0.762, 0.5228, 0.8892], ["O", 0.2316, 0.3843, 0.6727], ["O", 0.5682, 0.7473, 0.8028], ["Al", 0.1249, 0.5027, 0.9336], ["O", 0.1617, 0.6279, 0.0275], ["O", 0.7849, 0.754, 0.4686], ["Al", 0.7485, 0.3664, 0.664], ["O", 0.8122, 0.0023, 0.5309], ["O", 0.7784, 0.2343, 0.7275], ["O", 0.5054, 0.5455, 0.9269], ["O", 0.2061, 0.9532, 0.9916], ["Al", 0.4896, 0.2369, 0.9144], ["O", 0.5467, 0.6695, 0.4137], ["O", 0.3836, 0.9969, 0.1011], ["O", 0.7521, 0.9776, 0.0381], ["Al", 0.8239, 0.9615, 0.6832], ["O", 0.7633, 0.8208, 0.6718], ["O", 0.9738, 0.5052, 0.9206], ["Al", 0.1, 0.8899, 0.5402], ["O", 0.6743, 0.222, 0.1433], ["O", 0.6132, 0.332, 0.9359], ["O", 0.459, 0.4322, 0.5477], ["N", 0.8486, 0.8954, 0.2905], ["Al", 0.9389, 0.503, 0.5443], ["O", 0.8731, 0.4568, 0.676], ["Sn", 0.081, 0.7177, 0.7101], ["Al", 0.6972, 0.6267, 0.4368], ["O", 0.7038, 0.6533, 0.2712], ["O", 0.029, 0.2626, 0.7617], ["N", 0.7125, 0.0123, 0.7897], ["O", 0.63, 0.4646, 0.3668]]}, "structure_after_r2scan": {"lattice_angstrom": [[11.437, -0.022, 0.148], [-0.022, 11.749, 0.03], [0.148, 0.03, 11.632]], "sites_fractional": [["Al", 0.7328, 0.295, 0.0219], ["Sn", 0.3578, 0.8947, 0.6071], ["Al", 0.9581, 0.9657, 0.205], ["O", 0.8563, 0.3192, 0.315], ["O", 0.726, 0.1394, 0.3648], ["O", 0.4496, 0.5302, 0.2492], ["Al", 0.8794, 0.5434, 0.8018], ["O", 0.5104, 0.8208, 0.5823], ["N", 0.9134, 0.1203, 0.1665], ["O", 0.3438, 0.2418, 0.8527], ["Al", 0.8619, 0.0776, 0.0247], ["Al", 0.5094, 0.8138, 0.4177], ["O", 0.824, 0.5251, 0.4513], ["N", 0.2022, 0.8215, 0.6312], ["Al", 0.6148, 0.468, 0.8767], ["Al", 0.5329, 0.5177, 0.6355], ["Al", 0.7675, 0.9011, 0.4236], ["O", 0.5425, 0.8867, 0.9983], ["Sn", 0.5542, 0.0931, 0.4144], ["O", 0.2542, 0.4214, 0.1266], ["Sn", 0.4706, 0.4029, 0.3852], ["Al", 0.5118, 0.9202, 0.1521], ["O", 0.2071, 0.1495, 0.7198], ["Al", 0.7868, 0.155, 0.5049], ["O", 0.2892, 0.0404, 0.3201], ["O", 0.4246, 0.2514, 0.0637], ["O", 0.8561, 0.6537, 0.075], ["O", 0.7503, 0.3158, 0.5247], ["Sn", 0.116, 0.7341, 0.1623], ["O", 0.9679, 0.8585, 0.6189], ["O", 0.1287, 0.8284, 0.404], ["Al", 0.6631, 0.1293, 0.7191], ["O", 0.2172, 0.624, 0.2774], ["O", 0.975, 0.0401, 0.9255], ["O", 0.4123, 0.5823, 0.7142], ["Al", 0.8454, 0.5222, 0.0206], ["O", 0.1965, 0.1688, 0.0913], ["N", 0.3899, 0.0679, 0.5415], ["O", 0.0913, 0.8052, 0.8632], ["O", 0.6127, 0.9271, 0.4125], ["O", 0.6386, 0.1285, 0.5687], ["Al", 0.8674, 0.7403, 0.5963], ["Al", 0.7929, 0.1973, 0.2399], ["O", 0.9439, 0.064, 0.702], ["O", 0.2236, 0.5543, 0.535], ["Sn", 0.3789, 0.9219, 0.9384], ["Al", 0.0695, 0.1662, 0.1848], ["Al", 0.5318, 0.1572, 0.1256], ["O", 0.0446, 0.415, 0.4746], ["Al", 0.6195, 0.7577, 0.6673], ["Al", 0.4563, 0.6568, 0.8467], ["Al", 0.7605, 0.399, 0.4006], ["O", 0.5334, 0.193, 0.7665], ["O", 0.1357, 0.0342, 0.5134], ["O", 0.1793, 0.3651, 0.9283], ["O", 0.6246, 0.4329, 0.725], ["O", 0.1941, 0.2416, 0.5025], ["O", 0.5427, 0.0469, 0.2311], ["Al", 0.5482, 0.6496, 0.2614], ["O", 0.3899, 0.9761, 0.7741], ["O", 0.2466, 0.8473, 0.192], ["Al", 0.2339, 0.0144, 0.135], ["Al", 0.2554, 0.8939, 0.3337], ["O", 0.092, 0.265, 0.2861], ["O", 0.3458, 0.7538, 0.9061], ["O", 0.1008, 0.021, 0.2219], ["Al", 0.2007, 0.71, 0.9048], ["Al", 0.0558, 0.9177, 0.9594], ["O", 0.8306, 0.2043, 0.9468], ["Al", 0.2954, 0.4965, 0.2419], ["Al", 0.2695, 0.5329, 0.6816], ["N", 0.0028, 0.6461, 0.5545], ["O", 0.2936, 0.4124, 0.3725], ["O", 0.5606, 0.1073, 0.9763], ["O", 0.8066, 0.4008, 0.0881], ["Sn", 0.8466, 0.7424, 0.2124], ["O", 0.9435, 0.1993, 0.4962], ["Sn", 0.3811, 0.1403, 0.707], ["O", 0.3615, 0.8494, 0.4287], ["Al", 0.2594, 0.1141, 0.4476], ["Al", 0.9052, 0.1634, 0.8145], ["N", 0.0009, 0.8508, 0.0975], ["Sn", 0.0644, 0.1598, 0.6163], ["Sn", 0.119, 0.6525, 0.4202], ["O", 0.4817, 0.2372, 0.3557], ["O", 0.9053, 0.6768, 0.7447], ["Al", 0.207, 0.396, 0.5082], ["O", 0.9993, 0.6678, 0.2803], ["Al", 0.1888, 0.2878, 0.7947], ["Al", 0.6553, 0.9842, 0.9334], ["O", 0.5094, 0.7963, 0.2371], ["Al", 0.9928, 0.2984, 0.3881], ["N", 0.1758, 0.5949, 0.7993], ["Al", 0.2724, 0.2977, 0.0497], ["O", 0.6426, 0.6197, 0.5957], ["O", 0.7558, 0.525, 0.8921], ["O", 0.2271, 0.3867, 0.6741], ["O", 0.5637, 0.7459, 0.802], ["Al", 0.1225, 0.5043, 0.9326], ["O", 0.1575, 0.6289, 0.0267], ["O", 0.7835, 0.7513, 0.466], ["Al", 0.7504, 0.3612, 0.6671], ["O", 0.8159, 0.001, 0.5271], ["O", 0.7822, 0.2305, 0.7286], ["O", 0.4979, 0.5431, 0.9269], ["O", 0.207, 0.9532, 0.9869], ["Al", 0.491, 0.2326, 0.9164], ["O", 0.5431, 0.6701, 0.4124], ["O", 0.3854, 0.997, 0.0965], ["O", 0.7534, 0.9783, 0.0431], ["Al", 0.8306, 0.9557, 0.6783], ["O", 0.7561, 0.8209, 0.6665], ["O", 0.97, 0.5065, 0.919], ["Al", 0.0968, 0.8941, 0.54], ["O", 0.6739, 0.2229, 0.1457], ["O", 0.6126, 0.3312, 0.9367], ["O", 0.4546, 0.4269, 0.5504], ["N", 0.848, 0.8936, 0.2897], ["Al", 0.9398, 0.5037, 0.5448], ["O", 0.8733, 0.4559, 0.6778], ["Sn", 0.0772, 0.7185, 0.7086], ["Al", 0.6952, 0.6239, 0.4357], ["O", 0.7055, 0.6496, 0.2707], ["O", 0.0287, 0.258, 0.7646], ["N", 0.7242, 0.011, 0.7921], ["O", 0.6311, 0.4648, 0.3751]]}, "run_times": ["r²SCAN and HSE06 on the channel's crystal in our DFT code (4 atoms): 11 s on 16 vCPUs (Intel Xeon).", "melt, quench and vibrations of the glass with PET-MAD, 6 runs (126 atoms): 1,376 to 3,179 s each on 4 vCPUs (AMD EPYC, Intel Xeon).", "r²SCAN relaxation of the glass in our DFT code, 6 runs (126 atoms): 186 to 390 s each on 16 vCPUs (Intel Xeon).", "levels of the glass in our DFT code, once with HSE06 and twice with dielectric-dependent PBE0, 6 runs (126 atoms): 310 to 476 s each on 16 vCPUs (Intel Xeon).", "melt and quench of the insulator on the channel with PET-MAD, 10 runs (303 atoms): 723 to 2,277 s each on 16 vCPUs (AMD EPYC, Intel Xeon).", "r²SCAN relaxation of the stack in our DFT code, 10 runs (393 atoms): 369 to 1,063 s each on 16 vCPUs (Intel Xeon)."]}